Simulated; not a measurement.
{"formula": "TaRu", "space_group": "Pmma", "property": "orbital make-up of the electronic states", "method": {"name": "r²SCAN, with Löwdin's projections of the states", "program": "our DFT code", "known_error": "In our tests on 61 crystals, our DFT code and VASP agreed within 0.05 eV on a centre and 1 point on a share nine times in ten, but another choice of orbitals often changes a share by 10 to 60% of itself, and typically moves a centre by 0.1 eV, or by 0.3 for an early metal's d and 0.7 for a metal's p."}, "notes": ["Our DFT code projects the states on free atoms' orbitals, made orthogonal by Löwdin's method, and our own script averages over energy, so counts and shares are approximate.", "A shell's centre is the mean energy of the middle 80% of its filled states, over all its element's atoms, and its marks are the means around their 10% and 90% points. Its count includes its share of the bonds, so a formally empty shell has one too.", "Energies are from the Fermi level, and states are counted down to −12 eV, or −17 for Ta 5d. A shell may have gaps between its marks, so its centre is a mean and needn't be a level. Weight in a distant band can pull a mark far out, and the centre too.", "Densities of states are of both spins, and are converged to about 5%, except beside narrow peaks and in dips. Those at the Fermi level are averaged over about 0.1 eV, so beside a steep edge they take in its tail.", "The rest of the states lies in shells that aren't named, such as most elements' outer s, or in no orbital, as between the atoms. Most metals' empty p shells aren't projected on, so their neighbours' counts and shares take in part of that weight.", "These states are calculated without spin–orbit coupling, which would split Ta 5d."], "caution": "The crystal's structure or ground state is in some doubt; see the notes after the results.", "structure": {"cell": {"a": 13.654, "b": 3.049, "c": 4.534}, "sites": [["Ta", "2e", 0.25, 0, 0.1858], ["Ta", "4i", 0.0773, 0, 0.6985], ["Ru", "2f", 0.25, 0.5, 0.682], ["Ru", "4j", 0.0933, 0.5, 0.1876]], "relaxed_in": "r²SCAN", "starting_structure": "a calculated one from the Open Quantum Materials Database"}, "values": {"filled_shells": {"Ta 5d": {"electrons_per_atom": 3.8, "centre_eV": -3.28, "lower_mark_eV": -5.4, "upper_mark_eV": -0.7}, "Ru 4d": {"electrons_per_atom": 7.3, "centre_eV": -3.29, "lower_mark_eV": -5.2, "upper_mark_eV": -1.4}}, "states_at_the_fermi_level_per_eV_per_atom": 0.45, "mean_states_per_eV_per_atom_in_ranges_from_the_fermi_level": {"−1.5 to 0 eV": 0.54, "−0.3 to 0 eV": 0.51, "0 to 0.3 eV": 0.54, "0 to 1.5 eV": 0.98}, "shares_at_the_fermi_level_percent": {"Ta 5d": 57, "Ru 4d": 32, "the rest": 11}, "states_at_the_fermi_level_per_eV_per_atom_of_its_element": {"Ta 5d": 0.51, "Ru 4d": 0.28}}, "ground_state": {"method": "r²SCAN", "program": "our DFT code", "energy_above_hull_meV_per_atom": 27, "magnetic_order": "none"}, "notes_on_the_results": {"notes": ["Within 1.5 eV of the Fermi level the density of states, per eV and atom and averaged over about 0.1 eV, is highest (1.44) at the upper end of that range. Within 1.5 eV of the Fermi level it is lowest (0.34) at −1.10 eV.", "The remaining notes are on the crystal's structure and ground state.", "The crystal lies 27 meV per atom above another structure of this formula, one from our own calculations in space group P2/m."]}, "run_times": {"this_property": ["Our DFT code, r²SCAN single point with density of states (12 atoms, 288 k-points, 1,575-point k-mesh for the density of states): 22 s on 16 vCPUs (AMD EPYC)."]}}